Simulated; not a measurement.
{"formula": "Zr2Mn3Ni", "space_group": "R-3m", "property": "magnetic ground state among collinear orders", "method": {"name": "r²SCAN", "program": "dft", "known_error": "On metals of V to Ni other than oxides and halides in our tests, it told rightly whether a magnet has a net moment or is an antiferromagnet in 82 of 96, made strong magnets' net moments 14% too large on average, and gave moments to 13 of 22 that have no magnetic order. Its competing phases and elements may have used any of our builds. Put on one zero, their energies agreed within 0.13 meV per atom in nine of ten, but about one magnetic run in fifty ended in another state."}, "notes": ["The moments are spins alone, and a site's is that within a sphere whose radius is about 0.4 of its atom's shortest bond.", "Moments that are too large can reverse the polarisation's sign, as they do in iron.", "In our tests r²SCAN made most magnetic metals' net moments too large, a few by over half. A weak moment can be several times too large, and even a large one may not be real.", "r²SCAN's large moments on Mn made several metals' volumes over 5% too large in our tests."], "caution": "Some of these results are doubtful; see the notes after them.", "values": {"magnetic_order": "ferrimagnetic", "kind_of_order_is_decided_in_this_method": true, "net_moment_μB_per_formula_unit": 7.37, "magnetisation_T": 0.9, "site_moments_μB": {"Zr": -0.85, "Mn": 3.23, "Ni": 0.56}, "spin_polarisation_at_fermi_level_percent": -14, "list_of_orders": [{"order": "parallel spins on Mn with Zr opposed", "energy_meV_per_magnetic_atom": 0}, {"order": "spins opposed in 2/3 of the Mn–Mn pairs at 2.61 Å, 2/3 at 4.33 Å and 2/3 at 4.52 Å", "energy_meV_per_magnetic_atom": 68}, {"order": "spins opposed in none of the Mn–Mn pairs at 2.61 Å, half at 4.33 Å and none at 4.52 Å", "energy_meV_per_magnetic_atom": 68}, {"order": "spins opposed in 2/3 of the Mn–Mn pairs at 2.61 Å, 1/3 at 4.33 Å and 2/3 at 4.52 Å", "energy_meV_per_magnetic_atom": 72}]}, "structure": {"cell": {"a": 5.222, "c": 12.182}, "sites": [["Zr", "6c", 0, 0, 0.3739], ["Mn", "9d", 0.5, 0, 0.5], ["Ni", "3a", 0, 0, 0]], "relaxed_in": "r²SCAN", "starting_structure": "a calculated one from the Alexandria database"}, "ground_state": {"method": "r²SCAN", "program": "dft", "energy_above_hull_meV_per_atom": 0}, "notes_on_the_results": {"notes": ["By their coarse meshes of k-points, the list's energies can be several meV off.", "The polarisation is averaged over about 0.1 eV, and is negative since it favours the minority spin.", "This is the lowest state found from 15 collinear starts. The list's distances and energies, per Mn or Ni atom, are from rougher runs with fewer k-points, on the structure relaxed from parallel spins. With the two compared states relaxed and with the full k-points, the best other state whose large spins aren't parallel (spins opposed in 2/3 of the pairs at 2.61 Å, 2/3 at 4.33 Å and 1/3 at 4.52 Å) lies 37 meV per Mn or Ni atom higher. The list leaves out further states, from +73 up.", "The best other state, which lay at +73 meV per Mn or Ni atom in the rougher runs, has relaxed into a structure that differs from the ground state's by a strain of up to 2.6% and shifts of up to 0.09 Å. A start with parallel spins that is relaxed from there reaches no clearly lower form."]}}